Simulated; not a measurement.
{"formula": "AgSbO3", "space_group": "Fd-3m", "property": "core-level binding energy in X-ray photoemission", "of": {"line": "Ag 3d5/2"}, "method": {"name": "HSE06 without the valence electrons' spin–orbit coupling, with a core electron taken out of one atom in a supercell of 80 atoms, and the valence electrons relaxed (ΔSCF)", "program": "dft", "known_error": "In our tests without moments, this calculation in HSE06 put 15 measured lines of elements past Ti too low by 0.4 to 2.8 eV, so only differences between one element's crystals should be set against measurements."}, "notes": ["The hole leaves the supercell charged. The DFT code adds 0.47 eV for its periodic images, with the electrons' permittivity of 4.2 that it gives in r²SCAN.", "Counted from the valence band's top, an energy tells as much of that top as of the atom's charge, and a spectrum that is counted from the Fermi level would lie higher.", "The energies are the calculation's own, with no measured line to set their scale. In the supercell, the DFT code's search for a lower state of the electrons was off. Satellites, vibrations and surfaces are left out.", "The remaining notes are on the crystal's structure and ground state.", "r²SCAN puts Cu's and Ag's filled d levels too high, so such a compound's gap is typically 0.8 to 1.5 eV too narrow, and can close.", "With spin–orbit coupling a gap in r²SCAN is usually too narrow, so it needn't be nearer the real one than the gap without."], "structure": {"origin_choice": 2, "cell": {"a": 10.285}, "sites": [["Ag", "16c", 0, 0, 0], ["Sb", "16d", 0.5, 0.5, 0.5], ["O", "48f", 0.4257, 0.125, 0.125]], "relaxed_in": "r²SCAN", "starting_structure": "a measured one from the Crystallography Open Database"}, "values": {"binding_energy_from_the_valence_band_top_eV": 363.9, "counted_from": "the valence band's top"}, "ground_state": {"method": "r²SCAN", "program": "dft", "energy_above_hull_meV_per_atom": 0, "magnetic_order": "none"}, "notes_on_the_results": {"notes": ["The same calculation in plain r²SCAN gives 366.91 eV. Part of that difference is the core's own, and alike in all of the element's crystals."]}, "run_times": {"this_property": ["HSE06 single point (20 atoms, 32 k-points): 31 s on 16 vCPUs (AMD EPYC).", "r²SCAN DFPT permittivity and Born charges with their ground state (20 atoms, 5×5×5 k-mesh, 6×6×6 k-mesh for the field's response in a reduced basis): 2.2 min on 16 vCPUs (AMD EPYC).", "pydefect, image-charge correction: 2 s on 4 vCPUs (AMD EPYC).", "HSE06 ΔSCF core-level binding energy from a ground state and a spin-polarised core-hole run (80 atoms, 2×2×2 k-mesh): 18 min on 32 vCPUs (AMD EPYC).", "r²SCAN single point (20 atoms, 32 k-points): 5 s on 4 vCPUs (Intel Xeon).", "r²SCAN ΔSCF core-level binding energy from a ground state and a spin-polarised core-hole run (80 atoms, 2×2×2 k-mesh): 65 s on 16 vCPUs (AMD EPYC).", "Together these used 11 vCPU-hours."]}}